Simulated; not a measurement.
{"formula": "RhAuBi6", "space_group": "R-3", "property": "optical response and colour of a metal", "method": {"name": "r²SCAN+rVV10", "program": "dft", "known_error": "In our tests on 21 metals, its reflectance near 633 nm missed the measured one by 4 percentage points in the median, but by 19 to 28 in copper, TiN and AuAl₂, and in an earlier test by 38 in VN."}, "notes": ["The spectrum is that of independent particles, without local fields or spin–orbit coupling. The free electrons' damping isn't calculated, but taken as 0.1 eV. The transitions between bands are smeared by 0.1 eV, and their lifetimes, which would smooth peaks and dips, are left out.", "A reflectance is a flat surface's at normal incidence, and the colour is that of its mirror reflection in daylight. They and ε are means over polarisations. The film is free-standing and has that mean ε, and the sunlight is AM1.5G. The sphere is far smaller than the wavelength, and a value for a range is a mean over photon energy.", "The lowest plasmon is taken as the first energy at which ε₁ rises through zero with an ε₂ under 2, or under 5 if that zero is sharp. The strongest peak of energy loss can lie far higher. Over 8 eV ε₁ often grazes zero, so the plasmon can be many eV wide, and another zero could have counted. Its energy hasn't been tested against measurement."], "values": {"unscreened_plasma_energy_of_free_electrons_eV": 4.39, "least_unscreened_plasma_energy_over_polarisations_eV": 3.68, "polarisation_of_plasmon_and_onset": "across c", "lowest_plasmon_eV": 14.36, "interband_onset_eV": null, "reflectance_percent": {"450 nm": 66, "550 nm": 68, "633 nm": 70, "650 nm": 71}, "permittivity_at_633_nm": {"ε1": -15, "ε2": 24}, "interband_ε2": {"0.5 eV": 124, "0.75 eV": 88, "1 eV": 72, "1.25 eV": 52, "1.5 eV": 40, "2 eV": 23, "3 eV": 14, "5 eV": 5.0}, "plasmonic_quality_−ε1/ε2_at_633_nm": 0.64, "colour_CIELAB": {"L*": 86, "a*": 1, "b*": 2, "C*": 2}, "sunlight_absorbed_by_an_opaque_piece_percent": 28, "daylight_through_a_10_nm_film_percent": 18, "width_of_hyperbolic_range_eV": 0.0, "absorption_of_a_small_sphere_in_water_um2_per_um3": {"400 to 700 nm": 12, "700 to 1350 nm": 2.7}, "mean_interband_ε2_from_800_to_2500_nm": 71}, "structure": {"cell": {"a": 6.779, "c": 16.875}, "sites": [["Rh", "3a", 0, 0, 0], ["Au", "3b", 0, 0, 0.5], ["Bi", "18f", 0.0333, 0.3073, 0.7549]], "relaxed_in": "r²SCAN+rVV10", "starting_structure": "a calculated one from the Alexandria database"}, "ground_state": {"method": "r²SCAN+rVV10", "program": "dft", "energy_above_hull_meV_per_atom": 81, "magnetic_order": "none"}, "notes_on_the_results": {"notes": ["The free electrons' plasma energy is 4.39 eV (4.7 across c and 3.7 along c). The plasmon is given for light polarised across c, where the crystal conducts best. With the transitions between bands, the lowest plasmon lies at 14.36 eV, where that polarisation's ε₁ rises through zero and ε₂, with the free electrons' part, is 0.89.", "For light polarised across c, the ε₂ of the transitions between bands is already over 1 at 0.3 eV, the lowest energy that is looked at, so no onset is given. A clear window, in which it stays under 1 just above the plasmon, is looked for only where the plasmon lies under 5 eV.", "At 633 nm, depending on the polarisation, it reflects 73% across c and 65% along c, a contrast of 8 points.", "The absorption of a small sphere of it in water has no strong, clear peak between 0.5 and 5 eV, but rises to 96 μm² per μm³ by 5 eV. The sphere's plasmon needs ε₁ near −3.5 and a small ε₂.", "From 0.70 eV to 0.89 eV, ε₁ is negative for one polarisation and positive for another. But to count as hyperbolic it has to be larger in size than ε₂ in both, and no such range is 0.05 eV wide. Within that stretch it comes nearest at 0.80 eV, where ε is −35 + 92i across c and 4.9 + 80i along c."]}, "run_times": {"this_property": ["r²SCAN+rVV10 single point with independent-particle optics (8 atoms, 320 k-points, 131 bands, k·p interpolation between the k-points): 25 s on 16 vCPUs (AMD EPYC)."]}}